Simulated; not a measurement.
{"formula": "PrTl", "space_group": "Pm-3m", "property": "electron–phonon coupling and superconductivity", "method": {"name": "Harmonic phonons and their coupling to the electrons by linear response in r²SCAN, without spin–orbit coupling, and then the isotropic Eliashberg equations, with an assumed μ* of 0.13, the conventional value (arXiv:cond-mat/9604124), which we take at the phonons' root mean square energy", "program": "our DFT code", "known_error": "In our tests on 39 superconductors it gave 0.3 to 5.5 times the measured transition temperature, and typically 1.3 times, on 20 its λ was typically 1.5 times the value inferred from experiment, and a few metals that hardly superconduct, or don't, got transitions of up to 12 K, but no crystal in those tests has 4f moments."}, "notes": ["The mesh of phonons stands for a supercell 14 Å wide. The electrons' smearing of 0.4 eV, with which the phonons were calculated, can hide a weak charge-density wave. For the sums over the Fermi surface, the phonons and their coupling were interpolated onto a much denser mesh.", "The 4f moments of Pr, which would break the pairs and could remove any transition, are left out. Spin–orbit coupling is left out, which may matter with Tl.", "A transition temperature of zero means that none was found down to 0.1 K.", "The remaining notes are on the crystal's structure and ground state.", "Pr is calculated as trivalent, with its 4f electrons held in the core, so their moment and levels are left out. Its PAW file is pslibrary's, regenerated with an added f projector that was set by agreement with VASP.", "The ground state's values with spin–orbit coupling are our DFT code's without it, plus the changes that VASP finds in r²SCAN, since our DFT code can't add it with our PAW files that hold 4f electrons in the core."], "structure": {"cell": {"a": 3.917}, "sites": [["Pr", "1a", 0, 0, 0], ["Tl", "1b", 0.5, 0.5, 0.5]], "relaxed_in": "r²SCAN", "starting_structure": "a calculated one from the Materials Project"}, "values": {"electron_phonon_coupling_lambda": 0.28, "lambda_by_the_element_that_moves": {"Pr": 0.12, "Tl": 0.16}, "three_lowest_branches_share_of_lambda_percent": 68, "most_strongly_coupled_share_of_the_zone_that_gives_half_of_lambda_percent": 16, "superconducting_temperature_without_4f_moments_K": 0.0, "superconducting_temperature_at_other_mu_star_without_4f_moments_K": {"0.10": 0, "0.16": 0}, "superconducting_temperature_anisotropic_without_4f_moments_K": 0.0, "sommerfeld_coefficient_with_phonon_enhancement_mJ_per_K2_per_mol_of_formula_units": 4.0, "states_of_both_spins_at_fermi_level_per_eV_per_atom": 0.67, "plasma_energy_eV": 3.5, "root_mean_square_fermi_speed_1e6_m_per_s": 0.46, "coupling_weighted_logarithmic_mean_phonon_energy_meV": 5.6, "coupling_weighted_root_mean_square_phonon_energy_meV": 8.1, "lambda_times_mean_square_phonon_energy_meV2": 18, "phonon_energy_below_which_half_of_lambda_lies_meV": 5.9, "highest_phonon_energy_meV": 17}, "ground_state": {"method": "r²SCAN", "program": "our DFT code", "energy_above_hull_meV_per_atom": 0, "magnetic_order_without_4f_moments": "none"}, "notes_on_the_results": {"notes": ["With an eighth of the points on the mesh for the Fermi surface, λ comes out 2% higher. The full mesh's density of states is within 3% of the converged one. The phonons' own mesh wasn't refined."]}, "run_times": {"this_property": ["Our DFT code, r²SCAN single point (2 atoms, 128 k-points): 8 s on 4 vCPUs (Intel Xeon).", "Our DFT code, r²SCAN relaxation, 2 runs (2 atoms, 2 steps): 13 s (1,458 k-points) and 19 s (3,456 k-points) on 4 vCPUs (Intel Xeon).", "Our DFT code, r²SCAN DFPT electron–phonon coupling with its ground state, Boltzmann resistivity and Eliashberg equations (2 atoms, 864 k-points, 32-point q-mesh, 23,328-point fine k- and q-mesh): 3.6 min on 16 vCPUs (Intel Xeon).", "Together these used 61 vCPU-minutes."]}}